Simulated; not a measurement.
{"material": "P4₂/mnm TaO₂(100) on Pm-3m SrMg(111)", "family": "joints between two conductors", "design": {"substrate": "SrMg", "film": "TaO2", "fit": 1}, "method": "One abrupt interface between two stoichiometric slabs in vacuum, at 0 K, with the film strained to the substrate. Indices are on the axes of each space group's standard setting. Each crystal was relaxed beforehand in r²SCAN+rVV10 in VASP. The learned potential PET-MAD ranked its faces and endings, and with D3 chose the arrangement, and but for magnetic metals and some other magnets set the film's thinning and inner displacements and each slab's far face, which DFT holds as they are. r²SCAN+rVV10 in our DFT code (PAW, 480 eV, dipole correction) relaxed up to 6 Å on each side of the interface, and the same atoms of each slab alone, for up to three pairs of endings. The values are those of the pair with the highest work of separation less the cost of its two cuts, which is the potential's less what the bare slabs gain in DFT.", "check_against_measurements": {"summary": "The works were compared with published values for 30 pairs. The 6 pairs of solid elements, whose values rest on estimated surface energies, were 0.27 J/m² off (root mean square), but the 24 of a metal on a carbide, nitride or boride, mostly measured as liquid drops and then raised by 28% (the median by which the solid metals' calculated surface energies exceed their liquids' measured surface tensions), were 1.3 J/m² too high on average, and their differences hardly beat predicting none (1.15 against 1.26 J/m²). The work functions of 41 faces, nearly all of elements, were 0.31 eV off, and 0.11 eV too low on average. Works between other compounds, and the distance, are unchecked. About a fifth of the library was added after this comparison: most of its magnets, ordered alloys and semimetals, every crystal of over 24 atoms, and those with Pr, Nd or a noble gas.", "properties": {"work of separation": {"bar": "missed, with an error in a change of 1.18 J/m², against a bar of 0.45 and 1.44 for predicting no change", "least_change_taken_as_resolved": "1.45 J/m²"}, "contact potential": {"bar": "missed, with an error in a change of 0.41 eV, against a bar of 0.30 and 0.82 for predicting no change", "least_change_taken_as_resolved": "0.45 eV"}}}, "warnings": ["Nothing tests how far the two crystals would react in time, or whether this interface could be grown. Other faces, endings or oxygen contents can give very different values."], "caution": "Some of these results are doubtful; see the notes after them.", "substrate": {"formula": "SrMg", "space_group": "Pm-3m", "lattice_lengths_A": [4.179, 4.179, 4.179], "face": "(111)", "cells_in_the_ending": 1, "outer_planes_before_relaxing": "Sr, Mg at 1.2 Å, Sr at 2.4 Å", "on_the_relaxed_bare_face": "each element's outermost atom lies at a depth of 0.0 Å for Sr and 1.4 Å for Mg", "bare_work_function_eV": 2.51}, "film": {"formula": "TaO2", "space_group": "P4_2/mnm", "lattice_lengths_A": [4.948, 4.948, 2.853], "face": "(100)", "cells_in_the_ending": 1, "outer_planes_before_relaxing": "O, Ta at 1.1 Å, O at 2.1 Å, O at 2.5 Å", "on_the_relaxed_bare_face": "each element's outermost atom lies at a depth of 0.0 Å for O and 1.0 Å for Ta", "note": "The lattice lengths are the unstrained crystal's, and the bare levels the strained film's.", "bare_work_function_eV": 4.18}, "fit": "2 cells of TaO₂(100) on 1 of SrMg(111), with [01-1] along [10-1], in 30.2 Å² and 40 atoms; the film is strained by +3.6% and +3.4% in the plane and −5.4% along its normal", "values": {"work_of_separation_J_per_m2": 1.7, "shortest_distance_across_A": 1.99, "contact_potential_eV": 1.67}, "standard_errors": {}, "definitions": {"work_of_separation_J_per_m2": "The energy to part the interface into two relaxed slabs, with the film still strained.", "shortest_distance_across_A": "The shortest distance between an atom of the substrate and one of the film.", "contact_potential_eV": "The film's work function less the substrate's, on the bare faces that join."}, "search": ["the learned potential PET-MAD, with D3's dispersion, relaxed 32 placings of 2 pairs of endings, and has a work of separation of 1.68 J/m² for this one", "SrMg ends, before relaxing and in one cell of its face, in Sr, Mg at 1.2 Å, Sr at 2.4 Å", "TaO₂ ends, before relaxing and in one cell of its face, in O, Ta at 1.1 Å, O at 2.1 Å, O at 2.5 Å"], "other_endings": ["in the same DFT with SrMg ending in Mg, Sr at 1.2 Å, Mg at 2.4 Å, which ranks 0.43 J/m² behind: contact potential +1.20 eV and work of separation 1.27 J/m², with a bare work function of 2.98 eV for SrMg and O–Mg nearest across (its joined cell's furthest atom, of O, moved 0.49 Å)"], "bonding": "shortest distance across 1.99 Å (O–Mg, the film's atom first); contacts within 1.17 times their covalent radii and 0.7 Å of both atoms' shortest: O–Mg 6.6 per nm² at 1.99 Å, O–Sr 16.5 per nm² at 2.43–2.82 Å", "structure": {"cell_A": [[5.91, 0.0, 0.0], [-2.955, 5.118, 0.0], [0.0, 0.0, 35.84]], "symbols": "Mg Sr Mg Sr Mg Sr Mg Sr Mg Sr O Ta O O Ta O O Ta O O Ta O O Ta O O Ta O O Ta O O Ta O O Ta O O Ta O", "substrate_atoms": 10, "positions_from_the_learned_potential_A": [[-2.95, 5.12, 6.85], [0.01, 3.41, 7.69], [2.96, 1.7, 8.7], [-2.95, 5.12, 10.14], [0.01, 3.41, 11.28], [2.97, 1.71, 12.51], [0.04, 0.0, 13.61], [-0.02, 3.36, 14.88], [2.72, 1.42, 16.34], [2.68, 4.85, 17.11], [2.28, 0.07, 28.99], [0.35, 4.07, 27.77], [2.12, 3.38, 26.96], [-0.95, 3.32, 26.6], [3.33, 4.09, 25.48], [3.13, 2.26, 24.48], [-1.25, 4.85, 24.23], [0.36, 4.07, 23.14], [2.0, 3.36, 22.22], [-1.0, 3.3, 21.71], [3.18, 4.1, 20.75], [2.98, 2.17, 20.08], [-1.71, 4.36, 18.95], [0.09, 3.51, 18.6], [1.56, 2.39, 17.65], [0.8, 2.63, 28.99], [1.83, 1.52, 27.77], [3.59, 0.82, 26.96], [0.53, 0.76, 26.6], [4.81, 1.53, 25.48], [1.66, 4.82, 24.48], [0.23, 2.29, 24.23], [1.83, 1.51, 23.14], [3.52, 0.73, 22.22], [0.69, 0.8, 21.7], [4.8, 1.37, 20.66], [1.36, 4.54, 19.72], [-0.66, 1.65, 18.61], [1.33, 1.29, 19.56], [0.21, 4.67, 16.96]], "relaxed_positions_A": [[-2.95, 5.12, 6.85], [0.01, 3.41, 7.69], [2.96, 1.7, 8.7], [-2.95, 5.12, 10.14], [0.01, 3.41, 11.28], [3.0, 1.7, 12.5], [0.12, -0.01, 13.6], [0.03, 3.34, 14.89], [2.71, 1.39, 16.29], [2.66, 4.82, 17.17], [2.21, 0.08, 29.0], [0.28, 4.08, 27.78], [2.05, 3.39, 26.97], [-1.02, 3.33, 26.61], [3.26, 4.1, 25.49], [3.06, 2.27, 24.49], [-1.32, 4.86, 24.23], [0.29, 4.08, 23.15], [1.88, 3.33, 22.19], [-1.06, 3.36, 21.8], [3.13, 4.14, 20.77], [2.96, 2.2, 20.07], [-1.69, 4.45, 19.02], [0.07, 3.48, 18.55], [1.52, 2.35, 17.56], [0.73, 2.64, 29.0], [1.76, 1.52, 27.78], [3.52, 0.83, 26.97], [0.46, 0.77, 26.61], [4.74, 1.54, 25.49], [1.59, 4.83, 24.49], [0.16, 2.3, 24.23], [1.76, 1.52, 23.15], [3.44, 0.74, 22.25], [0.66, 0.81, 21.73], [4.77, 1.35, 20.66], [1.34, 4.54, 19.65], [-0.72, 1.68, 18.61], [1.28, 1.41, 19.56], [0.22, 4.68, 16.91]], "largest_force_eV_per_A": 0.021}, "notes_on_the_results": {"warnings": ["The joined cell has rearranged, moving an atom of O in TaO₂ by 1.4 Å, and another search could end elsewhere.", "The crystals have begun to react or mix, and the values include that. These atoms have lost at least half of their shortest bonds to their own crystal, and are bonded to the other: 1 O of TaO₂ (from Ta to Mg)."]}, "run_times": ["structure search with the learned potential PET-MAD and D3 (40 atoms): 144 s on 16 vCPUs (AMD EPYC).", "r²SCAN+rVV10 relaxation of a slab in our DFT code, 5 runs (10 to 40 atoms): 17 to 256 s each on 16 vCPUs (AMD EPYC).", "r²SCAN+rVV10 single point of a slab in our DFT code, 5 runs (10 to 40 atoms): 8 to 48 s each on 16 vCPUs (AMD EPYC)."]}